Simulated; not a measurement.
{"property": "formation energy and charge levels of a defect in a 2D semiconductor or insulator", "host": "monolayer h-BN (honeycomb)", "formula": "BN", "defect": "Sb on a site of B beside O on a site of N", "symbol": "Sb_B–O_N", "series": ["Atoms on a site of B, beside O on a site of N, in monolayer h-BN, with what is put in changing", "Monolayers with Sb on the site of a cation beside O on the site of an anion, with the host changing"], "method": "Plane-wave PAW DFT in our DFT code, on a free-standing monolayer that repeats only in its plane, with no symmetry and no vibrations. r²SCAN+rVV10 made 69 rough relaxations in a cell of 50 sites at one k-point, from different sites, remade bonds, random moves and net spins, and from the lowest neutral shapes among 120 relaxations in a learned potential. The search had no starts from the learned potential PET-MAD. In 3,051 other cases its starts gave a neutral form over 0.1 eV (4% of a typical gap) below the other first starts' in 1.0%, and such a form of another defect in 2.4%. That test covered only neutral states. r²SCAN+rVV10 relaxed the lowest few at each charge in the main cell of 162 sites at Γ, and HSE06, which has no dispersion here, relaxed the lowest few of those, and each charge's shape at the next. r²SCAN+rVV10 also tried HSE06's lowest. rev-vdW-DF2 relaxed only r²SCAN+rVV10's lowest, or failing that HSE06's. Each of these three functionals has its own lattice, which is held. Forces were brought under 0.025 eV/Å. The charges from −2 to +2 were tried. The screened hybrid is a single point on HSE06's structure. It is r²SCAN with a share of exact exchange that follows the sheet's calculated screening, from 18% at short range to 100% at long range. Spin–orbit coupling is only in the values that name it, which are single points with any moment along the normal. Each listed charge's lowest state in the main cell was tested by our DFT code's search for lower electronic states. A charged cell is corrected to a lone defect by our own form of the dielectric-slab correction (after Komsa and others, Phys. Rev. X 4, 031044), with r²SCAN+rVV10's static polarisabilities and the far atoms' potentials.", "lab_check_and_known_error": "This kind missed its lab check for levels, sites and ionisation energies, and passed it for the type of doping. The levels were measured by tunnelling in Mo and W dichalcogenides on substrates, while these sheets are free, and are themselves uncertain by 0.1 to 0.35 eV. With spin–orbit shifts added, HSE06's one-electron levels missed 21 measured depths by 0.30 eV on average (14% of the gap, against a mark of 10%), mostly by being shallower, and ordered 87% of clearly different pairs rightly. Its charge transition levels missed 12 by 0.29 eV (15%), the screened hybrid's by 0.27 (14%), and both ordered only 55% rightly. HSE06 had the measured type of doping in 24 of 26 cases, and the site, shape or spin in 10 of 14, some of them measured on thicker crystals, and two hosts' ionisation energies missed by 3% on average. Before doubtful measurements were set aside those were 25 of 29, 10 of 15 and, for three hosts, 6%. No formation energy was checked against a measurement. In r²SCAN+rVV10, and mostly in Mo and W dichalcogenides, a cell about twice as large moved formation energies and levels by 0.02 eV on average (under 1% of the mean energy or gap), though a shallow carrier's can move by 0.2. In that functional VASP repeated 49 formation energies to 0.02 eV on average (0.7% of their mean size), and 99 levels to under 0.01 eV (0.3% of the gap). In 59 cases from across this kind, a search with three times the starts found an HSE06 state that was over 0.1 eV lower (4% of a typical gap) at 10 of 195 charges, by up to 0.85 eV, though at none in a Mo or W dichalcogenide.", "definitions": "A defect counts as named while its guests stay near their sites and no other atom leaves its own by most of a bond. Other defects of the same atoms, such as swaps, weren't searched in full. Charge transition levels are thermodynamic, between the lowest shapes and spins found at each charge, and include the weakly screened energy of charging a sheet in vacuum. Of the band gaps, only the screened hybrid's and G₀W₀'s have that energy too, so a level just beyond another method's edge (a negative depth) can be inside a free sheet's gap. The screened hybrid's depths can be a few tenths of an eV too large, as its gap is mostly wider than G₀W₀'s and lacks spin–orbit coupling. A substrate or a dielectric would narrow the gap, and make donors and acceptors shallower. A carrier spreads over the cell if its mean weight on the outer half of the atoms is over 60% of that on all. A charge that is only such a carrier isn't counted, and a method that doesn't hold a charge has no value for its levels. A defect that is positive at mid-gap acts as a donor, and one that is negative as an acceptor, while a neutral one may still be a deep trap. There two charges are given where a level lies within 0.1 eV, and a neutral defect's spread carrier counts as given up. The screening length is 2π times the in-plane polarisability. One-electron levels are Kohn–Sham eigenvalues above that method's valence band, aligned by the far atoms with no charge correction. They're among the ten bands on either side of the last filled one, less those that spread over the cell. Without spin or spin–orbit coupling each holds two electrons. HSE06's solid reservoirs have r²SCAN+rVV10's cells, which are scaled to its own minimum unless they hold layers, chains or molecules. In a limit that is rich in one of the host's elements, the monolayer sets the other's, and no further compound is considered. A method in which the monolayer is unstable against its elements has no such limits. Heights count from the bent sheet, and nearest atoms are in Å from the defect's middle, with z along the normal. Moments are Hirshfeld's. A small v is a vacancy.", "notes": ["The bottom of this sheet's conduction band is a weakly bound state near the vacuum level, so depths from it are less sure.", "Sb_B–O_N(+1) bends or strains the whole cell, so its energy depends on the cell's size.", "Sb_B–O_N(-1) bends or strains the whole cell, so its energy depends on the cell's size.", "At the charge +2, r²SCAN+rVV10 didn't hold a further hole at the defect.", "In r²SCAN+rVV10 the level to the charge -2 lies well inside the conduction band, and isn't listed."], "host_values": {"lattice_constants_Å": {"HSE06": [2.495], "r²SCAN+rVV10": [2.499], "rev-vdW-DF2": [2.509]}, "bonds_in_HSE06_Å": {"B–N": [1.44]}, "band_gap_eV": {"HSE06": 5.67, "screened hybrid": 7.72, "r²SCAN+rVV10": 5.21, "rev-vdW-DF2": 4.36, "r²SCAN+rVV10 with spin–orbit coupling": 5.21, "G₀W₀ from r²SCAN, on HSE06's structure": 7.34}, "valence_band_from_the_vacuum_eV": {"HSE06": -6.57, "screened hybrid": -7.85, "r²SCAN+rVV10": -6.04, "rev-vdW-DF2": -5.97, "r²SCAN+rVV10 with spin–orbit coupling": -6.04}, "static_screening_length_in_r²SCAN+rVV10_Å": 8.6, "formation_energy_eV_per_formula_unit": {"HSE06": -2.67, "r²SCAN+rVV10": -2.69, "rev-vdW-DF2": -2.55}}, "formation_energy_when_neutral_eV": {"caution": "Some of these results are doubtful; see the notes after them.", "from solid Sb (R-3m), O₂ gas, α-B and N₂ gas": {"HSE06": 3.21, "r²SCAN+rVV10": 3.09, "rev-vdW-DF2": 3.01}, "on the two limits": "They are lower bounds, since a guest's own compounds with the host's elements may form first, which can raise them by several eV.", "B-rich, with Sb from solid Sb (R-3m) and O from O₂ gas": {"HSE06": 0.54, "r²SCAN+rVV10": 0.4, "rev-vdW-DF2": 0.46}, "N-rich, with Sb from solid Sb (R-3m) and O from O₂ gas": {"HSE06": 0.54, "r²SCAN+rVV10": 0.4, "rev-vdW-DF2": 0.46}, "notes_on_the_results": {"caution": ["The defect bends or strains the whole cell, so its energies depend on the cell's size, and a substrate would change them."]}}, "energy_to_part_it_into_its_two_neutral_defects_eV": {"HSE06": 3.06, "r²SCAN+rVV10": 2.94, "rev-vdW-DF2": 2.89}, "charge_with_the_Fermi_level_at_mid_gap": {"HSE06": "0", "screened hybrid": "0", "r²SCAN+rVV10": "0", "rev-vdW-DF2": "0"}, "charges_stable_within_the_gap": {"HSE06": [1, 0, -1], "screened hybrid": [1, 0, -1]}, "charge_transition_levels": [{"transition": "(+1/0)", "from_the_vacuum_eV": {"HSE06": -4.96, "screened hybrid": -5.07, "r²SCAN+rVV10": -4.96, "rev-vdW-DF2": -5.1, "r²SCAN+rVV10 with spin–orbit coupling": -4.97}, "above_the_valence_band_eV": {"HSE06": 1.6, "screened hybrid": 2.78, "r²SCAN+rVV10": 1.08, "rev-vdW-DF2": 0.87, "r²SCAN+rVV10 with spin–orbit coupling": 1.07}, "below_the_conduction_band_eV": {"HSE06": 4.06, "screened hybrid": 4.94, "r²SCAN+rVV10": 4.13, "rev-vdW-DF2": 3.49, "r²SCAN+rVV10 with spin–orbit coupling": 4.14}}, {"transition": "(0/-1)", "from_the_vacuum_eV": {"HSE06": -1.95, "screened hybrid": -1.94, "r²SCAN+rVV10": -1.95, "rev-vdW-DF2": -2.28, "r²SCAN+rVV10 with spin–orbit coupling": -1.97}, "above_the_valence_band_eV": {"HSE06": 4.62, "screened hybrid": 5.91, "r²SCAN+rVV10": 4.09, "rev-vdW-DF2": 3.69, "r²SCAN+rVV10 with spin–orbit coupling": 4.07}, "below_the_conduction_band_eV": {"HSE06": 1.05, "screened hybrid": 1.81, "r²SCAN+rVV10": 1.12, "rev-vdW-DF2": 0.67, "r²SCAN+rVV10 with spin–orbit coupling": 1.14}}], "agreement_of_the_methods": "HSE06, r²SCAN+rVV10 and rev-vdW-DF2 agree on the sign of the formation energy from the elements, and span 0.20 eV, or 6% of the largest. HSE06, screened hybrid, r²SCAN+rVV10 and rev-vdW-DF2 agree on its charge at mid-gap. From the vacuum, the 4 functionals' (+1/0) levels span 0.14 eV, or 2% of HSE06's gap. From the vacuum, the 4 functionals' (0/-1) levels span 0.34 eV, or 6% of HSE06's gap.", "states": [{"charge": 1, "method": "HSE06", "net_spin_μB": 0, "structure": "One Sb lies 1.40 Å along the normal from a site of B, with 2 N at 1.97 Å and 1 O at 2.11 Å. One O lies 0.20 Å along the normal and 0.17 Å sideways from a site of N, with 2 B at 1.44 Å and 1 Sb at 2.11 Å. The two sites are 1.44 Å apart. The sheet bends by 0.8 Å across the cell. The Sb and the O are 2.11 Å apart.", "Bader_charges_e": ["Sb +1.82", "O -1.58"], "one_electron_levels_in_the_gap_eV": {"HSE06": ["3.06: empty, 61% on Sb, 16% on N, 13% on B, 11% on O", "4.20: empty, 49% on Sb, 27% on N, 21% on B", "5.38: empty, 71% on B, 24% on N", "5.42: empty, 70% on B, 21% on N, 6% on O", "5.55: empty, 44% on B, 42% on N, 9% on Sb"], "r²SCAN+rVV10 with spin–orbit coupling": ["2.27 (×2): empty", "3.46 (×2): empty", "4.63 (×2): empty", "4.67 (×2): empty", "5.07 (×2): empty", "5.13 (×4): empty"]}, "charge_correction_eV": 0.94, "nearest_atoms": ["Sb 0.00 -0.51 2.10", "O 0.00 1.06 0.69", "B -1.28 1.68 0.47", "B 1.29 1.68 0.48", "N -1.41 -1.36 1.02", "N 1.41 -1.36 1.03", "N -1.25 3.07 0.24", "N 1.26 3.07 0.24", "N 2.48 0.89 0.57", "N -2.48 0.89 0.56", "B -2.55 -0.58 0.64", "B 2.55 -0.58 0.65", "B -1.28 -2.77 0.69", "B 1.29 -2.77 0.70", "B 0.00 3.79 0.18", "N 0.00 -3.45 0.70"]}, {"charge": 0, "method": "HSE06", "net_spin_μB": 1, "structure": "One Sb lies 1.67 Å along the normal and 0.12 Å sideways from a site of B, with 2 N at 2.03 Å. One O lies 0.18 Å along the normal and 0.11 Å sideways from a site of N, with 2 B at 1.39 Å. The two sites are 1.44 Å apart. The sheet bends by 0.7 Å across the cell. The Sb and the O are 2.72 Å apart.", "largest_moments_μB": ["Sb 0.78"], "Bader_charges_e": ["Sb +1.16", "O -1.64"], "one_electron_levels_in_the_gap_eV": {"HSE06": ["1.71: up, filled, 71% on Sb, 14% on N, 9% on B, 6% on O", "5.08: up, empty, 53% on Sb, 26% on N, 20% on B", "3.94: down, empty, 69% on Sb, 14% on N, 11% on B, 6% on O", "5.30: down, empty, 51% on Sb, 26% on N, 23% on B"], "r²SCAN+rVV10 with spin–orbit coupling": ["1.52: filled", "3.23: empty", "4.29: empty", "4.57: empty"]}, "nearest_atoms": ["Sb 0.00 -0.59 2.30", "O 0.00 1.07 0.15", "B -1.23 1.70 0.21", "B 1.23 1.70 0.21", "N 1.41 -1.27 1.01", "N -1.41 -1.27 1.01", "N -1.25 3.14 0.12", "N 1.25 3.14 0.12", "N 2.46 0.95 0.36", "N -2.46 0.95 0.36", "B 2.52 -0.50 0.54", "B -2.52 -0.50 0.54", "B 1.29 -2.66 0.68", "B -1.29 -2.66 0.68", "B 0.00 3.86 0.08", "N 0.00 -3.36 0.68"]}, {"charge": -1, "method": "HSE06", "net_spin_μB": 0, "structure": "One Sb lies 1.82 Å along the normal and 0.06 Å sideways from a site of B, with 2 N at 2.10 Å. One O lies 0.45 Å along the normal and 0.12 Å sideways from a site of N, with 2 B at 1.38 Å. The two sites are 1.44 Å apart. The sheet bends by 0.6 Å across the cell. The Sb and the O are 3.07 Å apart.", "Bader_charges_e": ["Sb +0.48", "O -1.65"], "one_electron_levels_in_the_gap_eV": {"HSE06": ["0.13: filled, 85% on N, 12% on B", "0.66: filled, 76% on N, 13% on B, 8% on Sb", "1.01: filled, 82% on N, 17% on B", "4.04: filled, 72% on Sb, 13% on N, 11% on B"], "r²SCAN+rVV10 with spin–orbit coupling": ["0.15 (×2): filled", "0.67 (×2): filled", "1.07 (×2): filled", "3.78 (×2): filled"]}, "charge_correction_eV": 0.98, "nearest_atoms": ["Sb 0.00 -0.56 2.33", "O 0.00 1.06 -0.28", "B -1.21 1.66 -0.02", "B 1.21 1.66 -0.02", "N 1.40 -1.25 0.92", "N -1.40 -1.25 0.92", "N -1.24 3.11 0.00", "N 1.24 3.11 0.00", "N 2.45 0.93 0.14", "N -2.45 0.93 0.14", "B 2.48 -0.52 0.41", "B -2.48 -0.52 0.41", "B 1.28 -2.65 0.66", "B -1.28 -2.65 0.66", "B 0.00 3.83 -0.01", "N 0.00 -3.37 0.66"]}], "run_times": ["r²SCAN+rVV10 single point in our DFT code (50 atoms): 9 s on 4 vCPUs (AMD EPYC).", "r²SCAN+rVV10 rough relaxations of the search, up to eight in turn, in our DFT code, 15 runs (50 atoms): 67 to 3,506 s each on 4 vCPUs (AMD EPYC 9755).", "relaxations with a learned potential, and not DFT (50 atoms): 4 s on one shared H100.", "r²SCAN+rVV10 single point in our DFT code, 5 runs (162 atoms): 28 to 136 s each on 16 vCPUs (AMD EPYC, AMD EPYC 9755).", "r²SCAN+rVV10 relaxation in our DFT code, 7 runs (162 atoms): 159 to 1,648 s each on 16 vCPUs (AMD EPYC 9755, Intel Xeon 6975P-C).", "HSE06 single point in our DFT code (162 atoms): 16 s on one H200.", "HSE06 relaxation in our DFT code, 7 runs (162 atoms): 14 to 44 s each on one H100.", "HSE06 search for a lower electronic state in our DFT code, 3 runs (162 atoms): 28 to 37 s each on one H100.", "r²SCAN+rVV10 search for a lower electronic state in our DFT code, 3 runs (162 atoms): 175 to 290 s each on 16 vCPUs (AMD EPYC 9755).", "screened hybrid single point in our DFT code (162 atoms): 33 s on one H200.", "screened hybrid single point with a search for a lower electronic state in our DFT code, 3 runs (162 atoms): 42 to 80 s each on one H100.", "rev-vdW-DF2 single point in our DFT code (162 atoms): 27 s on 16 vCPUs (AMD EPYC).", "rev-vdW-DF2 relaxation with a search for a lower electronic state in our DFT code, 3 runs (162 atoms): 96 to 314 s each on 16 vCPUs (AMD EPYC 9755, Intel Xeon 6975P-C).", "r²SCAN+rVV10 spin–orbit single point in our DFT code (162 atoms): 14 s on one H200.", "r²SCAN+rVV10 spin–orbit single point with a search for a lower electronic state in our DFT code, 3 runs (162 atoms): 13 to 25 s each on one H100."]}